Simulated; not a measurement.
{"formula": "Mg2TiIr5B2", "space_group": "P4/mbm", "property": "vacancy", "of": {"defect": "Mg vacancy", "ends_as": "Ti on Mg's site beside a vacancy of Ti", "charge": 0}, "method": {"name": "r²SCAN supercell, relaxed in a fixed cell", "program": "dft", "known_error": "In 25 pure metals the vacancy's energy was 0.3 eV from the measured one on average and up to 1.1 eV off; no alloy or metallic compound was checked, and of magnetic compounds only two oxides, whose O vacancies were 0.3 and 0.9 eV too high."}, "notes": ["It is in a supercell of 80 atoms that repeats every 11.1 Å.", "In the compound the chemical potential of Mg is at most its element's, and wherever it is lower, the vacancy costs less by as much.", "The values leave out spin–orbit coupling."], "structure": {"cell": {"a": 9.458, "c": 2.947}, "sites": [["Mg", "4g", 0.1771, 0.6771, 0], ["Ti", "2a", 0, 0, 0], ["Ir", "2c", 0, 0.5, 0.5], ["Ir", "8j", 0.071, 0.2164, 0.5], ["B", "4g", 0.3763, 0.8763, 0]], "relaxed_in": "r²SCAN", "starting_structure": "a calculated one from the Materials Project"}, "values": {"formation_energy_with_its_atom_put_in_its_element_eV": 2.76, "the_same_with_no_atom_moved_eV": 3.52, "element_as": "hcp Mg (space group P6_3/mmc)", "change_of_net_moment_muB": 0.0}, "ground_state": {"method": "r²SCAN", "program": "dft", "energy_above_hull_meV_per_atom": 8, "magnetic_order": "none"}, "notes_on_the_results": {"notes": ["Relaxing moves the nearest atoms: 3 B by under 0.01 Å on average; 10 Ir by 0.05 Å inwards on average; 2 Mg by 0.03 Å outwards. One Ti atom moves into the empty site and leaves its own, so the defect is an antisite beside a vacancy of Ti. The distances that shorten by 0.4 Å or more, to under 3.6 Å, are 2 Ir–Ti from 5.08 to 2.76 Å, 2 Ir–Ti from 4.95 to 2.77 Å, 2 Ir–Ti from 6.21 to 2.92 Å, 2 Mg–Ti from 4.56 to 2.98 Å, 1 B–Ti from 3.75 to 2.67 Å, 1 Ti–Ti from 6.69 to 3.52 Å and 2 more, which may include new bonds.", "A learned potential (PET-OMat) gave DFT its first guess. It also pushed the atoms around this vacancy to look for other minima, and the lowest that it reached in that way led DFT to the same energy as another starting structure. The potential also relaxed nearby atoms of other elements into the empty site. Only its lowest result was a further starting structure for DFT, with one Ti moved in from 3.5 Å away. That led to the lowest form. A form with the site still empty could persist behind a barrier, which wasn't calculated. Such a search can miss a still lower form. Also relaxed: the same site from its first guess, 0.59 eV higher (its largest move is Mg's 0.15 Å)."]}, "run_times": {"this_property": ["The learned potential PET-OMat, relaxations of a supercell with a vacancy (79 atoms, 1 defect position): 29 s on 16 vCPUs (AMD EPYC).", "r²SCAN relaxation in a fixed cell, 2 runs (79 atoms, 3×3×3 k-mesh): 78 s (5 steps) and 92 s (4 steps) on 16 vCPUs (AMD EPYC).", "r²SCAN single point, 7 runs: from 16 s (20 atoms, 576 k-points) to 3.6 min (79 atoms, 144 k-points) on 16 vCPUs (AMD EPYC), summing to 11 min.", "r²SCAN single point (20 atoms, 108 k-points): 20 s on 4 vCPUs (AMD EPYC).", "r²SCAN relaxation in a fixed cell, 2 runs (3×3×3 k-mesh): 3.8 min (80 atoms, 4 steps) and 5.2 min (79 atoms, 5 steps) on 16 vCPUs (Intel Xeon).", "r²SCAN single point, 3 runs (79 atoms): from 2.7 min (3×3×3 k-mesh, spin-polarised) to 9.9 min (144 k-points) on 16 vCPUs (Intel Xeon), summing to 18 min.", "Together these used 11 vCPU-hours.", "Its runs, timed or not, include those on the perfect crystal, but not any shared ones behind its element's energy.", "Besides those, the learned potential PET-OMat, relaxations with an atom of another element moved into the empty site: 6 min on 16 vCPUs (Intel Xeon), for 64 vacancies at once."]}}